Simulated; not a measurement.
{"property": "core-level binding energies and their shifts (XPS)", "surface": "hydroxylated wurtzite ZnO(10-10), with 3.0 terminal OH, 3.0 bridging OH and 3.0 H₂O per nm²", "species": "HCOOH (formic acid), after a reaction on the surface. It is split into CHO2 (bonded to the surface's Zn) and H (bonded to the surface's O). Within the adsorbate 1 O–H bond opened.", "structure_from": "r²SCAN+rVV10 in our DFT code relaxed it, after a search with a learned potential. That search was for the whole adsorbate and met this product on the way, so other products may lie lower, and the barrier to it wasn't calculated. In that functional it lies at -1.16 eV from the clean slab and the free adsorbate.", "series": ["Core levels of the products of the adsorption of HCOOH on wurtzite ZnO(10-10), changing how the surface is ended"], "slab": "The slab was cut from the bulk crystal, with 4 bilayers, of which the lowest 2 are held. Water was partly split on it, at places that were sought with the learned potential PET-MAD and ranked in r²SCAN+rVV10. Its back has the same ending, which is held too. Here its cell has 34 H, 82 O, 64 Zn and C in all, on 1.34 nm², which makes 0.75 of the added species per nm².", "definition": "A binding energy is the energy that takes one electron out of that atom's core shell, with the other electrons relaxed and the nuclei held, as in the main line of an X-ray photoelectron spectrum (XPS). It counts from the clean face's vacuum level, with the substrate's own lines held where they are on the clean face, as spectra are aligned in practice. A measured spectrum counts from the sample's Fermi level, and so lies several eV lower, so it's the distances between the lines here, the substrate's included, that compare with one. A shift is this line less the other, so that a positive one is a higher binding energy. Its initial-state part is the change in the depth of the shell's Kohn–Sham level without a hole, and its final-state part is the rest, which is negative where the hole is better screened. Satellites, multiplets and vibrations are left out.", "method": "Plane-wave PAW DFT in VASP 6.6.1, in r²SCAN, HSE06 and PBEsol, all on that one structure, with a cutoff of 450 eV, real-space projectors, Gaussian smearing of 0.05 eV, the Γ point, and the Coulomb kernel cut off across the vacuum. The PAW files are H, O, Zn and C. Each energy is the difference of two self-consistent total energies, with and without the hole (ΔSCF). The hole is spherical and has no spin, and the rest of the core is frozen. The runs have no spin. The electron leaves the slab. Our own classical correction turns the thin slab, with a hole in every cell, into a thick solid with one hole. It treats the hole as a charge in a layered dielectric (after Komsa and Pasquarello, Phys. Rev. Lett. 110, 095505, 2013), whose permittivity is the slab's own answer to a field in r²SCAN. With a hole the bands' fillings are held, with few or no empty bands, so VASP's warnings of too few bands and of their order are expected. The energy is minimised until a step gains under 3 meV, or for at most 16 steps (twice, if those still gain over 30), in PBEsol from the ground state's orbitals, and then in each other functional from the last one's. That aims at the state which grows out of the ground state, though where the hole pulls an empty level down, electrons can drift into it. Charges are Bader's, from critic2, and count the hole's own. They're only a rough guide to a shift, since a hole makes its atom's basin swell, and the border between two atoms of one element moves easily. So a species' gain of Bader electrons overstates what the hole draws from the slab, most of all where its atom is bonded to the surface. A bond here is a distance within about 0.4 Å of the sum of two covalent radii.", "scale": "The calculation gives only differences, so each functional is made to match one measured line of each element, which no shift depends on: O 1s at 539.9 eV in H2O gas (as given by Ozaki et al., 2016); C 1s at 290.84 eV in CH4 gas (as given by Wang and Chong, 2025); Zn 2p3/2 at 1021.8 eV from the Fermi level in zinc (as given by the X-Ray Data Booklet), with HSE06 made to match r²SCAN on ZnMe2 gas instead. ", "known_errors": "Our lab check was on OH, water and small molecules on oxides, half of them on TiO₂. r²SCAN missed 14 measured shifts between two lines of one element in one sample by 0.30 eV on average, or 11% of their mean size (HSE06 by 0.31 eV and PBEsol by 0.29 eV), and by 1.1 at most, and had the right sign in 14 of the 14 of 0.2 eV or more. It missed 4 distances between lines of unlike elements by 0.34 eV on average, or 0.16% (HSE06 by 0.26 eV and PBEsol by 0.53 eV), and by 0.5 at most. That met our own marks. The scale of Zn is set in a metallic crystal, and carries over to other materials less well. On such scales r²SCAN's binding energies of gases were off from measurements by -0.1 to +0.1 eV for Sn, -1.2 to -0.3 eV for Ti, -1.1 to -0.3 eV for Cr, +0.3 to +0.4 eV for Fe and +0.2 to +0.9 eV for Co (at most 0.3%), and no other element was tested. A distance between such a line and another element's has that error too, and shifts between like compounds should be surer. On the molecules by which we chose the PAW files, r²SCAN's shifts differed on average from those of all-electron PySCF, whose whole core relaxes, by 0.03 eV for O (2%; 8 molecules; 0.05 eV in the final-state part alone), 0.05 eV for C (1%; 10 molecules; 0.03 eV in the final-state part alone) and 0.14 eV for Zn (6%; 3 molecules; 0.29 eV in the final-state part alone). In tests on a few insulators and semiconductors, a line moved by 0.03 eV on average and 0.16 at most with the holes twice as far apart, at the same coverage (21 holes, in PBEsol); by 0.03 eV on average and 0.10 at most with a thicker slab (9 holes, in PBEsol); by 0.01 eV on average and 0.08 at most with a finer k-mesh (15 holes, in PBEsol); by 0.03 eV on average and 0.13 at most with a cutoff of 600 eV and exact projectors (9 holes, in r²SCAN). Between our thin slabs of one compound, the distance of the substrate's own lines from each other varies by up to about 0.4 eV (0.7 in SrTiO₃). No shift of a surface species from a free molecule was checked against measurements, and such a one also has the error of the face's vacuum level. The lines are for this coverage, and include the field of the species in the other cells. In three PBEsol tests outside metals, a quarter of the coverage moved a line by 0.14 to 0.37 eV, or 14 to 27% of the species' change to the vacuum level. A line also depends on its structure: bonds 0.02 Å shorter moved one molecule's Hf 4f by 0.22 eV.", "substrate": {"about": "Its own lines are of a hole on one atom near the clean slab's middle, which is only 6 Å under its outermost atoms, moved by their initial-state shifts to the mean of that element's atoms there.", "binding_energy_eV": {"Zn 2p3/2": {"r²SCAN": 1025.69, "HSE06": 1025.85, "PBEsol": 1025.55}, "O 1s": {"r²SCAN": 534.95, "HSE06": 534.95, "PBEsol": 535.05}}, "electronic_permittivity_in_the_slab's_middle_in_r²SCAN": 4.3, "change_of_the_vacuum_level_from_the_clean_face's_in_r²SCAN_eV": 0.08}, "lines": [{"line": "O 1s", "atom": "O1", "which_is": "O in CHO2, bonded to C, and to Zn of the surface", "atoms_like_it_with_itself": 1, "bond_lengths_ang": {"C": [1.26], "surface Zn": [2.24]}, "height_over_the_clean_face's_outermost_heavy_atom_ang": 0.2, "binding_energy_eV": {"r²SCAN": 536.54, "HSE06": 536.53, "PBEsol": 536.54}, "shifts": [{"from": "the substrate's own line", "eV": {"r²SCAN": 1.59, "HSE06": 1.58, "PBEsol": 1.5}, "initial-state_part_in_r²SCAN_eV": 0.23, "final-state_part_in_r²SCAN_eV": 1.36}, {"from": "free HCOOH's O bonded to C", "eV": {"r²SCAN": -2.34, "HSE06": -2.34, "PBEsol": -2.42}, "initial-state_part_in_r²SCAN_eV": -0.29, "final-state_part_in_r²SCAN_eV": -2.05}], "in_r²SCAN": {"bader_charge_without_and_with_the_hole_e": [-1.25, -0.73], "species'_gain_of_bader_electrons_with_the_hole": 0.2, "correction_for_the_hole's_images_already_included_eV": 2.83}}, {"line": "C 1s", "atom": "C2", "which_is": "C in CHO2, bonded to H and 2 O", "atoms_like_it_with_itself": 1, "bond_lengths_ang": {"H": [1.11], "O": [1.25, 1.26]}, "height_over_the_clean_face's_outermost_heavy_atom_ang": 1.0, "doubt": "Its energy was slow to settle, probably as electrons drifted into a level that the hole pulls down. So every functional's value may include some or all of that transfer, and a measured line may be split, or lie higher. ", "binding_energy_eV": {"r²SCAN": 293.14, "HSE06": 293.52, "PBEsol": 292.91}, "shifts": [{"from": "free HCOOH's C bonded to H and 2 O", "eV": {"r²SCAN": -2.59, "HSE06": -2.39, "PBEsol": -2.68}, "initial-state_part_in_r²SCAN_eV": -0.46, "final-state_part_in_r²SCAN_eV": -2.13}], "in_r²SCAN": {"bader_charge_without_and_with_the_hole_e": [1.68, 0.49], "species'_gain_of_bader_electrons_with_the_hole": 0.35, "correction_for_the_hole's_images_already_included_eV": 2.82}}, {"line": "O 1s", "atom": "O3", "which_is": "O in CHO2, bonded to C", "atoms_like_it_with_itself": 1, "bond_lengths_ang": {"C": [1.25]}, "hydrogen_bonds": ["accepted from O, 1.62 Å from the H", "accepted from O, 1.72 Å from the H"], "height_over_the_clean_face's_outermost_heavy_atom_ang": 0.8, "binding_energy_eV": {"r²SCAN": 536.63, "HSE06": 536.64, "PBEsol": 536.62}, "shifts": [{"from": "the substrate's own line", "eV": {"r²SCAN": 1.67, "HSE06": 1.68, "PBEsol": 1.58}, "initial-state_part_in_r²SCAN_eV": 0.25, "final-state_part_in_r²SCAN_eV": 1.42}, {"from": "free HCOOH's O bonded to C", "eV": {"r²SCAN": -2.25, "HSE06": -2.24, "PBEsol": -2.34}, "initial-state_part_in_r²SCAN_eV": -0.27, "final-state_part_in_r²SCAN_eV": -1.98}], "in_r²SCAN": {"bader_charge_without_and_with_the_hole_e": [-1.26, -0.72], "species'_gain_of_bader_electrons_with_the_hole": 0.22, "correction_for_the_hole's_images_already_included_eV": 2.87}}, {"line": "Zn 2p3/2", "atom": "Zn4", "which_is": "surface Zn bonded to 4 O, and to O of the species", "atoms_like_it_with_itself": 1, "bond_lengths_ang": {"O": [1.98, 2.03, 2.05, 2.06], "species O": [2.24]}, "height_over_the_clean_face's_outermost_heavy_atom_ang": -1.4, "binding_energy_eV": {"r²SCAN": 1026.16, "HSE06": 1026.34, "PBEsol": 1025.98}, "shifts": [{"from": "the substrate's own line", "eV": {"r²SCAN": 0.48, "HSE06": 0.49, "PBEsol": 0.43}, "initial-state_part_in_r²SCAN_eV": 0.01, "final-state_part_in_r²SCAN_eV": 0.47}], "in_r²SCAN": {"bader_charge_without_and_with_the_hole_e": [1.34, 1.94], "correction_for_the_hole's_images_already_included_eV": 2.61}}, {"line": "O 1s", "atom": "O5", "which_is": "surface O bonded to H and 3 Zn", "atoms_like_it_with_itself": 1, "bond_lengths_ang": {"H": [1.0], "Zn": [1.97, 2.0, 2.05]}, "hydrogen_bonds": ["donated to O, 1.62 Å from the H"], "height_over_the_clean_face's_outermost_heavy_atom_ang": -1.7, "binding_energy_eV": {"r²SCAN": 536.49, "HSE06": 536.53, "PBEsol": 536.45}, "shifts": [{"from": "the substrate's own line", "eV": {"r²SCAN": 1.54, "HSE06": 1.58, "PBEsol": 1.4}, "initial-state_part_in_r²SCAN_eV": 0.74, "final-state_part_in_r²SCAN_eV": 0.8}], "in_r²SCAN": {"bader_charge_without_and_with_the_hole_e": [-1.33, -0.88], "correction_for_the_hole's_images_already_included_eV": 2.6}}], "agreement_of_the_functionals": {"shifts_whose_sign_they_agree_on": 7, "shifts_whose_sign_they_disagree_on": 0, "their_mean_span": "0.13 eV, or 7% of the shifts' mean size"}, "clean_face's_top_atoms'_binding_energies_in_r²SCAN_eV": ["O bonded to H and Zn, 0.0 Å deep: 536.17", "Zn bonded to 4 O, 1.6 Å deep: 1026.02", "O bonded to 2 H and Zn, 0.0 Å deep: 537.30", "O bonded to H and 3 Zn, 1.6 Å deep: 536.60", "O bonded to 3 Zn, 1.6 Å deep: 534.72", "O bonded to 4 Zn, 2.6 Å deep: 534.95", "Zn bonded to 4 O, 2.6 Å deep: 1025.92"], "structure": {"about": "In Å, with z along the outward normal. The atoms with lines are numbered, and the rest of the species and the slab's nearest atoms follow.", "cell_ang": [[12.903, 0.0, 0.0], [0.0, 10.392, 0.0], [0.0, 0.0, 26.0]], "atoms": ["O1 0.00 0.00 0.00", "C2 -0.15 0.97 0.78", "O3 -0.97 1.91 0.63", "Zn4 -1.48 -0.58 -1.58", "O5 -1.60 1.45 -1.85", "H 0.51 1.01 1.67", "H -1.50 1.73 -0.89", "H -1.57 3.50 0.46", "Zn -3.19 2.16 -2.78", "O 0.07 -1.10 -2.69", "Zn 0.06 2.12 -2.75", "O -2.06 -1.83 -0.09", "O -3.13 -1.05 -2.71", "H 1.56 -1.62 0.54", "H -1.87 -2.70 -0.54", "Zn 1.67 -0.56 -1.63", "H -3.05 -1.80 0.04", "O -2.06 4.26 0.08", "H 1.75 2.03 -1.01", "O 2.16 -1.79 -0.19", "O 1.70 1.47 -1.83", "H -3.04 3.99 0.10", "H 1.44 3.72 0.59", "Zn 0.02 -3.07 -2.72", "O -1.56 -3.70 -1.84", "O -3.17 1.50 -4.59", "Zn -3.10 -3.02 -2.77", "O 0.05 1.49 -4.58", "O -4.79 1.47 -1.79", "O 0.03 4.08 -2.68"]}, "run_times": ["the ground state of a slab in VASP, in PBEsol and then r²SCAN and then HSE06, with its answer to a field (181 atoms): 3,921 s on 16 vCPUs (Intel Xeon).", "a core hole of a slab in VASP, in PBEsol and then r²SCAN and then HSE06, 5 runs (181 atoms): 3,069 to 5,117 s each on 16 vCPUs (AMD EPYC)."]}